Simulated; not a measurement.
{"formula": "VAu6Zn", "space_group": "P4/mmm", "property": "relaxed structure and formation energy", "method": {"name": "r²SCAN", "program": "our DFT code", "known_error": "On magnetic metals in our tests, it missed measured formation enthalpies by 0.08 eV per atom and volumes by 2% on average. Its competing phases and elements may have used any of our builds. Put on one zero, their energies agreed within 0.13 meV per atom in nine of ten, but about one magnetic run in fifty ended in another state."}, "notes": ["A learned potential took the relaxation's first steps, and DFT finished it. No distortion of lower symmetry was looked for, except any that an order of spins or orbitals brings, so the crystal may be unstable against one.", "The values with spin–orbit coupling rest on a further run, with no atom moved and the spins started along c. All the others leave it out. In our tests on six compounds, our DFT code and VASP differed by 0.01 eV per atom on average in the coupling's effect on the formation energy.", "The hull is built from a list of measured and predicted phases of these elements, in the same method. Most of those were relaxed by a learned potential and then loosely by DFT, which in a few left the potential's cell as it was.", "In our tests the cohesive energies of 22 transition metals missed by 0.4 eV per atom on average, and a compound carries its elements' errors in proportion.", "The states at the Fermi level are averaged over about 0.1 eV.", "A label such as Au1 counts that element's sites, in the structure's order.", "The formation energy is relative to bcc V, fcc Au and hcp Zn.", "Our list of phases has no other structure of this formula, so none was compared.", "r²SCAN can give a metal moments that are too large, or that the real one lacks, and can choose the wrong order."], "values": {"formation_energy_eV_per_atom": -0.066, "energy_above_hull_meV_per_atom": 75, "cohesive_energy_eV_per_atom": 3.4, "band_gap_eV": 0.0, "states_at_fermi_level_per_eV_per_atom": 0.35, "unenhanced_sommerfeld_coefficient_mJ_per_K2_per_mol_of_atoms": 0.83, "density_g_per_cm3": 15.94, "volume_Å3_per_atom": 16.9, "magnetic_order": "antiferromagnetic", "kind_of_order_is_decided_in_this_method": true, "net_moment_μB_per_formula_unit": 0.0, "formation_energy_with_spin_orbit_eV_per_atom": -0.077, "band_gap_with_spin_orbit_eV": 0.0, "states_at_fermi_level_with_spin_orbit_per_eV_per_atom": 0.38, "dimensions_of_bonding": 3, "is_polar": false, "nearest_neighbours_Å": {"Au–Au": 2.87, "Au–Zn": 2.87, "V–Au": 2.88}, "neighbours": {"V": "12 Au (8 at 2.88 and 4 at 2.90 Å) [cuboctahedron]", "Au1": "8 Au at 2.88 Å and 4 V at 2.90 Å [cuboctahedron]", "Au2": "8 Au at 2.87 Å and 4 Zn at 2.90 Å [cuboctahedron]", "Au3": "8 Au (2 at 2.87, 2 at 2.88 and 4 at 2.90 Å), 2 Zn at 2.87 Å and 2 V at 2.88 Å [cuboctahedron]", "Zn": "12 Au (8 at 2.87 and 4 at 2.90 Å) [cuboctahedron]"}, "lowest_mixture_of_other_formulas": [{"formula": "VAu3", "space_group": "P4/mmm", "share_of_atoms": 0.5, "formation_energy_eV_per_atom": -0.134, "structure_is_from": "Alexandria"}, {"formula": "Au3Zn", "space_group": "Cmce", "share_of_atoms": 0.5, "formation_energy_eV_per_atom": -0.149, "structure_is_from": "the Materials Project"}], "energy_above_that_mixture_meV_per_atom": 75}, "structure": {"cell": {"a": 4.096, "c": 8.061}, "sites": [["V", "1a", 0, 0, 0], ["Au", "1c", 0.5, 0.5, 0], ["Au", "1d", 0.5, 0.5, 0.5], ["Au", "4i", 0, 0.5, 0.251], ["Zn", "1b", 0, 0, 0.5]], "relaxed_in": "r²SCAN", "before_relaxation": {"source": "a calculated one from the Alexandria database", "space_group": "P4/mmm", "cell": {"a": 4.132, "c": 8.157}, "sites": [["V", "1a", 0, 0, 0], ["Au", "1c", 0.5, 0.5, 0], ["Au", "1d", 0.5, 0.5, 0.5], ["Au", "4i", 0, 0.5, 0.25], ["Zn", "1b", 0, 0, 0.5]]}}, "run_times": {"relaxation_and_ground_state": ["The learned potential PET-OMat, first guess at the structure, which DFT may not use (8 atoms): 9 s on 4 vCPUs (Intel Xeon).", "Our DFT code, r²SCAN single point, 10 runs: from 8 s (8 atoms, 216 k-points, light settings) to 41 s (16 atoms, 108 k-points, spin-polarised, light settings) on 4 vCPUs (AMD EPYC), summing to 3.9 min.", "Our DFT code, r²SCAN single point, 2 runs (16 atoms, spin-polarised): 16 s (144 k-points, light settings) and 23 s (392 k-points) on 16 vCPUs (AMD EPYC).", "Our DFT code, r²SCAN relaxation, 3 runs (spin-polarised, 5 steps): from 12 s (8 atoms, 294 k-points) to 21 s (16 atoms, 147 k-points) on 16 vCPUs (AMD EPYC), summing to 53 s.", "Our DFT code, r²SCAN single point with band energies (16 atoms, 392 k-points, bands at 87 k-points, spin-polarised): 43 s on 16 vCPUs (AMD EPYC).", "Our DFT code, r²SCAN single point with density of states (16 atoms, 75 k-points, 600-point k-mesh for the density of states, spin-polarised): 26 s on 16 vCPUs (AMD EPYC).", "Our DFT code, r²SCAN+SOC single point with density of states (16 atoms, 75 k-points, 600-point k-mesh for the density of states): 56 s on 16 vCPUs (AMD EPYC).", "Together these used 74 vCPU-minutes."]}}